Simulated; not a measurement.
{"material": "amorphous SiO₂/largely crystalline HfO₂ with an oxide layer of 50% Bi and 50% Rb", "family": "dipole layers between amorphous silica and largely crystalline hafnia", "design": {"dopant": "Rb", "codopant": "Bi", "share": 50}, "added_cations_1e14_per_cm2": {"Bi": 3.63, "Rb": 3.63}, "method": "Learned potentials made this structure. NEP89 quenched the two films, and PET-MAD relaxed them, and then, with every mass set to 25 u, melted the middle of the stack at 5000 K, held it at 3200 K for 4.5 ps, cooled it to 1400 K in 9 ps and then to 100 K, and relaxed it. r²SCAN at 500 eV (PAW, Γ point, dipole correction) then relaxed it for up to 12 steps, towards 0.12 eV/Å. Atoms tagged 0 stayed where the potentials put them, and those tagged 2 moved as one body. The undoped stacks' and crystalline oxides' values were calculated beforehand in the DFT code, with the same PAW files. A threshold shift is the vacuum step of a blank, which is the same stack with a layer of HfO₂, less this stack's.", "check_against_measurements": "This method missed its check: for six elements, differences between mean shifts were 0.32 V off, where 0.25 was allowed and predicting no change gives 0.44. That supports a large change's direction, and not its size. The other quantities are unchecked. No measured shift was compared for Bi. No measured shift was compared for Rb.", "limits": "There is no silicon channel, gate metal or fixed charge, and the layer was put at the interface by hand. The potentials have no explicit long-range electrostatics. PET-MAD's energies favour large dipoles more than r²SCAN's do, so it probably exaggerates differences between layers. The slab's free faces can set its gap. The melt's height is fixed by an assumed volume for each oxide, which the added thickness mostly repeats.", "note": "This is one small glass. Its step scatters from glass to glass by 0.6 to 1.2 V, depending on the layer, so only the mean of many is a prediction. A state's shares are as the DFT code divides it among the atoms, and another division would give other shares.", "zero_of_the_shifts": "The blank only adds HfO₂ to HfO₂, which should shift nothing, yet its vacuum step lies 0.26 ± 0.05 V from that of the stack with no layer, for an unknown cause. So the zero of these shifts is unsure by about that much, and those from the blank were mostly more negative than the measured ones.", "threshold_shift_of_all_cells_V": {"mean": -1.422, "standard_error": 0.084, "cells": 125, "mean_from_the_stack_with_no_layer": -1.171}, "r2SCAN": {"vacuum_step_hafnia_less_silica_eV": -0.483, "slab_gap_eV": 3.752, "highest_filled_state_shares": {"O": 0.82, "Si": 0.02, "Hf": 0.01, "Rb": 0.0, "Bi": 0.14}, "lowest_empty_state_shares": {"O": 0.47, "Si": 0.02, "Hf": 0.06, "Rb": 0.03, "Bi": 0.42}, "threshold_shift_V": -1.371, "largest_force_left_eV_per_angstrom": 0.377, "dopants": {"Bi": {"effective_coordination_number": 3.47, "oxygen_bond_angstrom": 2.158, "share_of_its_oxygens_on_Si": 0.45, "share_of_its_oxygens_on_Hf": 0.36}, "Rb": {"effective_coordination_number": 6.7, "oxygen_bond_angstrom": 2.946, "share_of_its_oxygens_on_Si": 0.54, "share_of_its_oxygens_on_Hf": 0.54}}, "Si_O_Si_bridges": 42, "oxygens_on_one_Si": 12, "O_O_bonds": 0}, "structure_from_the_learned_potentials": {"cell_angstrom": [10.5, 10.5, 30.0], "elements": "O O O O O O O O O O Si O O Si O Si O Si Si Si O O Si O Si Si O O O O O O O O O Si Si Si Si O O O O Si Si Si Si O O O O O O Si O Si Si Si O Si Si O O O Si O O O O O O O Hf O O Hf O O O Hf Hf O Hf O Hf Hf Hf Hf O Hf O O Hf O O O Hf Hf Hf O O O O O O O O O O O O Hf Hf O Hf Hf O O O Hf O O Hf O O O O O Hf O O O O O O Hf O O Hf O O O O Hf O Rb Bi O O Rb O O O O Rb Bi Rb Bi O Bi", "tags": "0000001010011001100101110011100000010111111100110101001010111010101111111112112222111122112121221122222111122212112212111111212121221221221122221111111111111111", "positions_angstrom": [[5.554, 1.892, 6.416], [6.562, 4.452, 5.908], [10.26, 9.547, 7.854], [0.335, 1.472, 8.972], [4.855, 10.169, 7.781], [3.696, 0.195, 5.44], [9.945, 4.321, 11.946], [0.95, 10.071, 5.527], [8.049, 8.046, 10.867], [6.982, 8.707, 7.882], [5.445, 3.518, 6.71], [3.722, 7.868, 13.784], [5.193, 1.38, 11.228], [2.313, 3.588, 6.344], [0.058, 5.784, 8.119], [3.6, 7.187, 9.848], [1.83, 5.247, 12.297], [0.138, 5.9, 6.505], [1.889, 1.726, 8.576], [4.54, 8.236, 12.46], [4.656, 7.613, 8.686], [2.155, 7.104, 9.11], [9.483, 6.635, 17.033], [7.842, 3.891, 10.181], [2.177, 0.62, 5.9], [10.296, 10.442, 9.182], [7.872, 3.036, 12.801], [2.845, 0.988, 12.543], [1.922, 8.016, 16.279], [8.821, 9.131, 5.823], [3.919, 3.954, 6.252], [5.776, 3.847, 8.3], [0.394, 7.495, 6.155], [2.238, 0.575, 7.508], [6.264, 9.827, 5.64], [5.967, 10.48, 11.444], [7.304, 8.705, 6.268], [3.541, 1.705, 11.344], [0.993, 5.997, 9.375], [10.43, 6.809, 13.155], [8.592, 0.045, 9.338], [6.398, 5.982, 10.038], [3.627, 8.218, 11.102], [2.773, 4.678, 11.073], [7.601, 5.665, 6.35], [6.919, 4.729, 9.104], [2.666, 1.22, 17.406], [5.205, 9.715, 12.657], [7.612, 5.646, 7.973], [3.868, 5.745, 10.556], [9.173, 5.46, 5.904], [9.99, 0.882, 19.173], [2.057, 3.175, 7.891], [10.387, 9.056, 6.311], [10.276, 9.655, 10.668], [5.102, 0.3, 6.296], [7.043, 6.798, 11.262], [5.566, 8.991, 8.646], [1.685, 4.602, 9.869], [8.563, 9.614, 10.674], [8.329, 4.165, 11.752], [7.103, 7.134, 5.813], [5.866, 7.298, 12.254], [1.957, 2.213, 5.478], [0.243, 5.765, 12.029], [1.336, 4.87, 5.994], [5.834, 9.545, 10.12], [7.814, 5.679, 12.153], [3.517, 3.358, 11.557], [0.066, 6.483, 10.587], [2.861, 1.53, 9.85], [7.589, 10.437, 11.745], [3.468, 0.3, 20.489], [8.483, 4.646, 19.966], [8.347, 7.05, 20.878], [1.375, 7.252, 23.028], [10.057, 6.404, 15.582], [9.07, 8.193, 17.259], [8.374, 5.886, 24.504], [10.125, 4.587, 24.132], [4.877, 2.002, 23.031], [4.877, 5.883, 24.5], [10.118, 6.105, 20.346], [8.336, 1.996, 20.97], [9.981, 2.734, 20.072], [6.565, 5.868, 20.348], [6.623, 9.835, 24.13], [6.627, 4.59, 24.131], [1.854, 4.82, 16.171], [6.81, 0.652, 20.28], [6.623, 8.363, 22.738], [2.058, 10.212, 17.445], [1.374, 2.001, 23.032], [6.032, 4.718, 18.618], [1.373, 8.692, 24.553], [8.373, 0.634, 24.507], [1.545, 8.356, 18.351], [10.433, 10.227, 20.621], [10.123, 9.837, 24.131], [3.126, 3.112, 22.746], [10.125, 3.113, 22.744], [8.372, 8.692, 24.55], [4.878, 3.443, 24.557], [4.86, 4.558, 20.823], [5.133, 9.925, 20.224], [4.852, 7.026, 20.926], [9.761, 3.335, 18.083], [4.871, 0.633, 24.502], [10.125, 8.362, 22.741], [3.125, 8.364, 22.74], [0.179, 6.242, 18.175], [8.374, 7.251, 23.025], [4.803, 3.245, 19.386], [1.429, 6.836, 20.956], [4.874, 7.251, 23.026], [3.126, 4.587, 24.133], [1.142, 1.683, 20.937], [1.375, 5.882, 24.501], [3.113, 4.38, 18.869], [7.773, 3.89, 17.916], [6.575, 2.236, 18.878], [3.55, 1.498, 18.78], [8.126, 8.518, 19.094], [0.715, 4.398, 20.044], [8.376, 3.444, 24.557], [10.255, 8.355, 19.566], [10.122, 5.834, 22.545], [4.895, 1.864, 20.928], [8.375, 2.0, 23.032], [8.349, 9.808, 20.696], [1.374, 3.44, 24.56], [3.117, 0.585, 22.546], [6.649, 7.283, 18.965], [3.125, 5.836, 22.546], [10.12, 0.584, 22.547], [3.253, 5.941, 20.408], [4.874, 8.691, 24.554], [6.622, 0.585, 22.546], [1.284, 4.226, 17.914], [8.206, 5.698, 17.239], [1.372, 0.632, 24.505], [6.626, 5.835, 22.543], [6.627, 3.114, 22.743], [3.123, 9.838, 24.131], [1.884, 9.627, 20.039], [8.195, 8.163, 14.161], [1.502, 6.452, 14.812], [7.244, 10.174, 18.415], [4.89, 9.167, 16.079], [1.619, 2.748, 14.114], [1.517, 2.324, 17.314], [6.914, 0.722, 14.905], [3.662, 1.325, 16.125], [7.299, 3.217, 16.106], [4.887, 6.503, 16.827], [3.095, 9.553, 15.106], [9.562, 0.79, 16.58], [5.817, 0.43, 16.779], [2.974, 7.181, 18.814], [6.422, 2.651, 14.29]]}, "structure_after_r2SCAN": {"cell_angstrom": [10.5, 10.5, 30.0], "elements": "O O O O O O O O O O Si O O Si O Si O Si Si Si O O Si O Si Si O O O O O O O O O Si Si Si Si O O O O Si Si Si Si O O O O O O Si O Si Si Si O Si Si O O O Si O O O O O O O Hf O O Hf O O O Hf Hf O Hf O Hf Hf Hf Hf O Hf O O Hf O O O Hf Hf Hf O O O O O O O O O O O O Hf Hf O Hf Hf O O O Hf O O Hf O O O O O Hf O O O O O O Hf O O Hf O O O O Hf O Rb Bi O O Rb O O O O Rb Bi Rb Bi O Bi", "tags": "0000001010011001100101110011100000010111111100110101001010111010101111111112112222111122112121221122222111122212112212111111212121221221221122221111111111111111", "positions_angstrom": [[5.554, 1.892, 6.416], [6.562, 4.452, 5.908], [10.26, 9.547, 7.854], [0.335, 1.472, 8.972], [4.855, 10.169, 7.781], [3.696, 0.195, 5.44], [9.973, 4.081, 11.785], [0.95, 10.071, 5.527], [8.075, 8.058, 10.841], [6.982, 8.707, 7.882], [5.445, 3.518, 6.71], [3.882, 8.092, 13.879], [5.225, 1.42, 11.133], [2.313, 3.588, 6.344], [0.058, 5.784, 8.119], [3.59, 7.24, 9.874], [1.866, 5.2, 12.286], [0.138, 5.9, 6.505], [1.889, 1.726, 8.576], [4.625, 8.295, 12.484], [4.656, 7.613, 8.686], [2.105, 7.177, 9.201], [9.354, 7.737, 16.764], [7.844, 3.838, 10.107], [2.177, 0.62, 5.9], [10.296, 10.442, 9.182], [7.767, 3.078, 12.749], [2.922, 1.104, 12.561], [1.991, 8.924, 16.186], [8.821, 9.131, 5.823], [3.919, 3.954, 6.252], [5.776, 3.847, 8.3], [0.394, 7.495, 6.155], [2.238, 0.575, 7.508], [6.264, 9.827, 5.64], [6.02, 10.546, 11.381], [7.304, 8.705, 6.268], [3.591, 1.756, 11.305], [0.961, 6.024, 9.418], [10.257, 6.189, 13.399], [8.6, 0.046, 9.329], [6.421, 5.98, 10.049], [3.673, 8.255, 11.144], [2.808, 4.705, 11.033], [7.601, 5.665, 6.35], [6.919, 4.729, 9.104], [2.414, 2.073, 17.212], [5.289, 9.79, 12.612], [7.612, 5.646, 7.973], [3.885, 5.799, 10.554], [9.173, 5.46, 5.904], [9.857, 1.882, 19.051], [2.057, 3.175, 7.891], [10.387, 9.056, 6.311], [10.293, 9.658, 10.663], [5.102, 0.3, 6.296], [7.099, 6.799, 11.267], [5.566, 8.991, 8.646], [1.72, 4.639, 9.833], [8.585, 9.615, 10.665], [8.341, 4.107, 11.662], [7.103, 7.134, 5.813], [5.927, 7.316, 12.268], [1.957, 2.213, 5.478], [0.23, 5.504, 12.076], [1.336, 4.87, 5.994], [5.869, 9.559, 10.102], [7.917, 5.647, 12.057], [3.604, 3.401, 11.46], [0.059, 6.398, 10.709], [2.852, 1.52, 9.85], [7.634, 10.479, 11.717], [3.31, 1.307, 20.318], [8.354, 5.706, 19.704], [8.203, 8.051, 20.721], [1.25, 8.273, 22.855], [9.945, 8.068, 15.314], [8.732, 9.166, 17.185], [8.25, 6.908, 24.33], [10.0, 5.608, 23.959], [4.752, 3.024, 22.858], [4.752, 6.905, 24.327], [10.001, 7.146, 20.161], [8.212, 3.056, 20.796], [9.891, 3.723, 19.923], [6.44, 6.818, 20.158], [6.498, 10.857, 23.957], [6.503, 5.612, 23.958], [1.499, 5.893, 15.885], [6.676, 1.69, 20.137], [6.498, 9.384, 22.565], [1.587, 11.204, 17.4], [1.249, 3.022, 22.859], [5.943, 5.662, 18.382], [1.249, 9.713, 24.38], [8.248, 1.655, 24.334], [1.419, 9.291, 18.177], [10.298, 11.188, 20.469], [9.998, 10.859, 23.958], [3.001, 4.134, 22.573], [10.0, 4.134, 22.571], [8.247, 9.714, 24.377], [4.753, 4.464, 24.384], [4.73, 5.545, 20.58], [4.992, 10.96, 20.048], [4.723, 8.012, 20.764], [9.68, 4.292, 17.922], [4.746, 1.655, 24.33], [10.0, 9.384, 22.568], [3.0, 9.385, 22.568], [0.054, 7.32, 17.895], [8.249, 8.272, 22.852], [4.663, 4.222, 19.147], [1.302, 7.844, 20.772], [4.749, 8.273, 22.853], [3.001, 5.608, 23.96], [1.054, 2.719, 20.762], [1.251, 6.904, 24.328], [2.981, 5.364, 18.589], [7.708, 4.89, 17.692], [6.44, 3.206, 18.692], [3.374, 2.412, 18.532], [7.935, 9.487, 19.018], [0.591, 5.442, 19.792], [8.251, 4.465, 24.384], [10.084, 9.326, 19.412], [9.997, 6.856, 22.372], [4.732, 2.893, 20.733], [8.25, 3.022, 22.859], [8.21, 10.833, 20.576], [1.249, 4.462, 24.387], [2.992, 1.606, 22.373], [6.498, 8.209, 18.786], [3.0, 6.857, 22.373], [9.996, 1.606, 22.374], [3.137, 6.941, 20.234], [4.749, 9.713, 24.381], [6.497, 1.607, 22.373], [1.137, 5.21, 17.678], [8.255, 6.573, 16.765], [1.247, 1.654, 24.332], [6.502, 6.856, 22.37], [6.503, 4.135, 22.57], [2.998, 10.86, 23.958], [1.753, 10.586, 19.935], [7.455, 9.126, 14.448], [1.228, 7.402, 14.496], [7.106, 11.163, 18.3], [4.939, 9.902, 16.029], [1.641, 3.13, 14.12], [1.46, 3.348, 17.0], [6.694, 1.43, 14.978], [3.366, 1.89, 15.901], [7.284, 4.014, 15.948], [4.587, 7.292, 16.657], [3.214, 10.16, 14.85], [9.372, 1.656, 16.461], [5.581, 1.225, 16.823], [2.898, 8.188, 18.681], [6.328, 3.319, 14.253]]}, "run_times": ["melt and quench of 2 cells with the learned potential PET-MAD, 64 runs (160 atoms): 1,852 to 6,949 s each on 4 vCPUs (AMD EPYC, Intel Xeon).", "r²SCAN relaxation, 125 runs (160 atoms): 99 to 931 s each on 16 vCPUs (AMD EPYC, Intel Xeon).", "HSE06 single point, 3 runs (160 atoms): 389 to 431 s each on 16 vCPUs (AMD EPYC)."]}